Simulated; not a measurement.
{"formula": "As2O3", "space_group": "P2_1/c", "property": "Seebeck coefficient against doping and temperature", "of": {"carriers": "holes"}, "method": {"name": "Boltzmann equation at a constant relaxation time, on r²SCAN's bands with spin–orbit coupling and without rVV10", "program": "The DFT code and BoltzTraP2 26.3.1", "known_error": "In our only tests with gaps over 1 eV in r²SCAN, on three oxides and TiCoSb, whose gaps reach 2.2 eV, it fell short of all 14 measured coefficients, typically by a third. Our checks add no k-points between the lines that a note describes, so a value can occasionally be off by several times what they show, above all where many bands cross near an edge, as in a supercell."}, "notes": ["Each mass is that of one parabolic band with as many holes and the same conductivity or Seebeck coefficient.", "The values without an axis are for grains of all orientations side by side. In so low a symmetry the axes are the conductivity's principal ones, which are found anew at each doping and temperature.", "While one sign of carrier conducts, the coefficient depends on how the relaxation time changes with energy, and not on its length. The second set of values has scattering in proportion to the density of states, which in doped crystals missed measurements by more, nearly always falling short, and sometimes had the wrong sign.", "Doping only moves the Fermi level in the static crystal's bands, which is crude at 10²¹ per cm³. Phonon drag and polarons are left out, and whether the crystal can be so doped or so heated isn't calculated.", "The remaining notes are on the crystal's structure and ground state.", "The gap in r²SCAN+rVV10 is typically 20 to 30% too narrow, by our tests."], "caution": "Some of these results are doubtful; see the notes after them.", "values": {"net_doping_per_cm3": [1e+18, 1e+19, 1e+20, 1e+21], "seebeck_coefficient_microvolt_per_K": {"300 K": [681, 483, 287, 112], "600 K": [768, 569, 372, 183], "900 K": [818, 620, 422, 228]}, "seebeck_coefficient_with_scattering_by_density_of_states_microvolt_per_K": {"300 K": [627, 429, 235, 66], "600 K": [715, 516, 319, 131], "900 K": [772, 574, 376, 185]}, "seebeck_coefficient_by_axis_microvolt_per_K": {"best conducting": {"300 K": [671, 473, 278, 104], "600 K": [753, 555, 357, 166], "900 K": [796, 597, 399, 204]}, "second": {"300 K": [null, null, null, null], "600 K": [null, null, null, null], "900 K": [null, null, null, null]}, "third": {"300 K": [675, 477, 280, 98], "600 K": [756, 558, 360, 172], "900 K": [815, 616, 419, 228]}}, "conductivity_over_relaxation_time_1e18_per_ohm_m_s": {"300 K": [0.0087, 0.087, 0.85, 7.0], "600 K": [0.006, 0.06, 0.59, 5.2], "900 K": [0.0045, 0.045, 0.45, 4.1]}, "conductivity_over_relaxation_time_by_axis_1e18_per_ohm_m_s": {"best conducting": {"300 K": [0.013, 0.13, 1.3, 10], "600 K": [0.0084, 0.084, 0.82, 7.0], "900 K": [0.0058, 0.058, 0.58, 5.1]}, "second": {"300 K": [null, null, null, null], "600 K": [null, null, null, null], "900 K": [null, null, null, null]}, "third": {"300 K": [0.0064, 0.063, 0.62, 4.8], "600 K": [0.004, 0.04, 0.39, 3.3], "900 K": [0.0029, 0.029, 0.29, 2.6]}}, "fermi_level_below_the_valence_band_top_eV": {"300 K": [-0.14, -0.08, -0.02, 0.06], "600 K": [-0.35, -0.23, -0.11, 0.02], "900 K": [-0.58, -0.4, -0.22, -0.03]}, "conductivity_mass_in_electron_masses": {"300 K": [3.2, 3.2, 3.3, 4.0], "600 K": [4.7, 4.7, 4.8, 5.4], "900 K": [6.2, 6.2, 6.3, 6.8]}, "seebeck_mass_in_electron_masses": {"300 K": [4.3, 4.3, 4.3, 4.1], "600 K": [4.2, 4.2, 4.2, 4.1], "900 K": [4.1, 4.1, 4.1, 4.1]}, "highest_power_factor_over_relaxation_time_1e10_W_per_m_K2_s": {"300 K": 9.9, "600 K": 17, "900 K": 22}, "doping_at_that_power_factor_per_cm3": {"300 K": 5e+20, "600 K": 1e+21, "900 K": 1e+21}, "seebeck_coefficient_at_that_power_factor_microvolt_per_K": {"300 K": 165, "600 K": 183, "900 K": 228}, "gap_of_these_bands_eV": 4.23}, "structure": {"cell": {"a": 4.525, "b": 12.844, "c": 6.68, "beta": 127.92}, "sites": [["As", "4e", 0.1551, 0.1481, 0.1493], ["As", "4e", 0.2852, 0.099, 0.7413], ["O", "4e", -0.0006, 0.5997, 0.6564], ["O", "4e", 0.1408, 0.2176, 0.5678], ["O", "4e", 0.3129, 0.6399, 0.4491]], "relaxed_in": "r²SCAN+rVV10", "starting_structure": "a measured one from the Crystallography Open Database"}, "ground_state": {"method": "r²SCAN+rVV10", "program": "dft", "energy_above_hull_meV_per_atom": 0, "magnetic_order": "none"}, "notes_on_the_results": {"notes": ["The bands have a gap of 4.23 eV, against a gap of 4.24 eV without spin–orbit coupling.", "The sums count the calculated bands' states within 1.2 eV of the band edges, with BoltzTraP2's limit on the Fermi function's argument (fd._FD_XMAX) set to 60. For the second set, our script finds the mean squared velocity at each energy in bins of 0.005 meV, on up to eight randomly shifted k-meshes.", "BoltzTraP2 interpolated the bands from 1,269 k-points that symmetry leaves distinct, and misses further points near the edges by about 1 meV. The crystal's lattice planes lie up to 12.8 Å apart, so each k-point near a band edge was put on a line of 16 across the zone, at right angles to those planes. As a check, the sums were repeated with lines of half as many, and with a Fourier series that is smoother from one line to the next, each time with other random shifts. That changes the given tables of Seebeck coefficients and conductivities by 3% or less, with a coefficient's size taken as at least 86 μV/K and at most 500. Any that it changes by over 5%, or doesn't give, is null, as is an axis's coefficient wherever its conductivity is. So is any mass or power factor that rests on one, or itself changes by over 10%, or whose best doping isn't settled.", "The highest power factor is sought among the dopings of 10¹⁷ to 10²¹ per cm³ that give the coefficient the carriers' own sign, and leave the Fermi level within 0.5 eV of the gap. At 600 and 900 K it is still rising at one of those limits."]}, "run_times": {"this_property": ["r²SCAN single point (20 atoms, 30 k-points): 7 s on 4 vCPUs (AMD EPYC).", "r²SCAN single point (20 atoms, 120 k-points): 7 s on 16 vCPUs (AMD EPYC).", "r²SCAN single point with band energies, 3 runs (20 atoms, 30 k-points): from 7 s (bands at 45 k-points) to 24 s (bands at 55 k-points) on 16 vCPUs, summing to 42 s.", "r²SCAN+SOC single point with band energies, 3 runs (20 atoms, 30 k-points): from 34 s (bands at 47 k-points) to 80 s (bands at 193 k-points) on 16 vCPUs (AMD EPYC), summing to 2.6 min.", "r²SCAN+SOC single point with band energies, 5 runs (20 atoms, 30 k-points, bands at 202 k-points): 85 s to 3.6 min each on 16 vCPUs (Intel Xeon), summing to 13 min.", "BoltzTraP2, band interpolation and Boltzmann transport, 3 runs (20 atoms, 15 bands): from 31 s (682 irreducible k-points) to 67 s (1,269 irreducible k-points) on 4 vCPUs (AMD EPYC), summing to 2.4 min.", "Together these used 4.6 vCPU-hours."]}}